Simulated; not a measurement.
{"property": "core-level binding energies and their shifts (XPS)", "surface": "amorphous SiO₂ with 4.1 Si–CH₃ per nm²", "species": "ZrCl4 (zirconium tetrachloride), adsorbed whole. Its Zr is bonded to 2 O of the surface.", "structure_from": "r²SCAN+rVV10 in our DFT code relaxed it, after a search with a learned potential. It's the lowest structure found in which the adsorbate stays whole, but the search also met a lower product of a reaction. In that functional it lies at -0.94 eV from the clean slab and the free adsorbate.", "series": ["Core levels after adsorption of compounds of Zr on amorphous SiO₂ with 4.1 Si–CH₃ per nm², changing the ligands", "Core levels after adsorption of the compounds MCl4 on amorphous SiO₂ with 4.1 Si–CH₃ per nm², changing the central atom M", "Core levels after adsorption of ZrCl4 on the metals, nitrides and oxides that meet in selective deposition, changing the surface", "Core levels after adsorption of ZrCl4 on amorphous SiO₂, changing how the surface is ended"], "slab": "The slab was cut from a glass that the learned potential PET-MAD-S 1.6 quenched from the melt, and that r²SCAN+rVV10 relaxed to zero stress. Its lower part is held, and the cut bonds there are capped with H or OH. That potential chose which silanols to condense, and annealed the top, and r²SCAN+rVV10 then chose among several forms. CH₃ took the place of every silanol's OH, and one Si bears two. Here its cell has 54 O, 29 Si, 24 H, 6 C, Zr and 4 Cl in all, on 1.45 nm², which makes 0.69 of the added species per nm². This is one patch of 1.5 nm² of one glass, whose sites differ from each other and from other patches'. It has strained small rings, and hollows about 5 Å deep. Its CH₃ are crowded, so taking one off can also release strain.", "definition": "A binding energy is the energy that takes one electron out of that atom's core shell, with the other electrons relaxed and the nuclei held, as in the main line of an X-ray photoelectron spectrum (XPS). It counts from the clean face's vacuum level, with the substrate's own lines held where they are on the clean face, as spectra are aligned in practice. A measured spectrum counts from the sample's Fermi level, and so lies several eV lower, so it's the distances between the lines here, the substrate's included, that compare with one. A shift is this line less the other, so that a positive one is a higher binding energy. Its initial-state part is the change in the depth of the shell's Kohn–Sham level without a hole, and its final-state part is the rest, which is negative where the hole is better screened. Satellites, multiplets and vibrations are left out.", "method": "Plane-wave PAW DFT in VASP 6.6.1, in r²SCAN, HSE06 and PBEsol, all on that one structure, with a cutoff of 450 eV, real-space projectors, Gaussian smearing of 0.05 eV, the Γ point, and the Coulomb kernel cut off across the vacuum. The PAW files are O, Si_GW, H, C, Zr_sv and Cl_GW. Each energy is the difference of two self-consistent total energies, with and without the hole (ΔSCF). The hole is spherical and has no spin, and the rest of the core is frozen. The runs have no spin. The electron leaves the slab. Our own classical correction turns the thin slab, with a hole in every cell, into a thick solid with one hole. It treats the hole as a charge in a layered dielectric (after Komsa and Pasquarello, Phys. Rev. Lett. 110, 095505, 2013), whose permittivity is the slab's own answer to a field in r²SCAN. With a hole the bands' fillings are held, with few or no empty bands, so VASP's warnings of too few bands and of their order are expected. The energy is minimised until a step gains under 3 meV, or for at most 16 steps (twice, if those still gain over 30), in PBEsol from the ground state's orbitals, and then in each other functional from the last one's. That aims at the state which grows out of the ground state, though where the hole pulls an empty level down, electrons can drift into it. Charges are Bader's, from critic2, and count the hole's own. They're only a rough guide to a shift, since a hole makes its atom's basin swell, and the border between two atoms of one element moves easily. So a species' gain of Bader electrons overstates what the hole draws from the slab, most of all where its atom is bonded to the surface. A bond here is a distance within about 0.4 Å of the sum of two covalent radii.", "scale": "The calculation gives only differences, so each functional is made to match one measured line of each element, which no shift depends on: Zr 3d5/2 at 178.8 eV from the Fermi level in zirconium (as given by the X-Ray Data Booklet), with HSE06 made to match r²SCAN on ZrCl4 gas instead; Cl 2p3/2 at 207.39 eV in HCl gas (as given by Beach, 1985); O 1s at 539.9 eV in H2O gas (as given by Ozaki et al., 2016); Si 2p3/2 at 107.1 eV in SiH4 gas (our estimate from the 107.3 eV that Ozaki et al., 2016 give for Si 2p, which we take for the doublet's centre). ", "known_errors": "Our lab check was on OH, water and small molecules on oxides, half of them on TiO₂. r²SCAN missed 14 measured shifts between two lines of one element in one sample by 0.30 eV on average, or 11% of their mean size (HSE06 by 0.31 eV and PBEsol by 0.29 eV), and by 1.1 at most, and had the right sign in 14 of the 14 of 0.2 eV or more. It missed 4 distances between lines of unlike elements by 0.34 eV on average, or 0.16% (HSE06 by 0.26 eV and PBEsol by 0.53 eV), and by 0.5 at most. That met our own marks. It had no case like this one, with such a species on this sort of substrate, so these values' errors may be larger. A transition metal's own line in a compound is less sure: r²SCAN missed 6 measured shifts of Ti, Cr, Fe and Co between gases by 0.45 eV on average, or 18% (HSE06 by 0.30 eV). The scale of Zr is set in a metallic crystal, and carries over to other materials less well. On such scales r²SCAN's binding energies of gases were off from measurements by -0.1 to +0.1 eV for Sn, -1.2 to -0.3 eV for Ti, -1.1 to -0.3 eV for Cr, +0.3 to +0.4 eV for Fe and +0.2 to +0.9 eV for Co (at most 0.3%), and no other element was tested. A distance between such a line and another element's has that error too, and shifts between like compounds should be surer. On the molecules by which we chose the PAW files, r²SCAN's shifts differed on average from those of all-electron PySCF, whose whole core relaxes, by 0.05 eV for Zr (2%; 4 molecules; 0.05 eV in the final-state part alone), 0.09 eV for Cl (3%; 7 molecules; 0.03 eV in the final-state part alone), 0.03 eV for O (2%; 8 molecules; 0.05 eV in the final-state part alone) and 0.18 eV for Si (7%; 6 molecules; 0.11 eV in the final-state part alone). In tests on a few insulators and semiconductors, a line moved by 0.03 eV on average and 0.16 at most with the holes twice as far apart, at the same coverage (21 holes, in PBEsol); by 0.03 eV on average and 0.10 at most with a thicker slab (9 holes, in PBEsol); by 0.01 eV on average and 0.08 at most with a finer k-mesh (15 holes, in PBEsol); by 0.03 eV on average and 0.13 at most with a cutoff of 600 eV and exact projectors (9 holes, in r²SCAN). Between our thin slabs of one compound, the distance of the substrate's own lines from each other varies by up to about 0.4 eV (0.7 in SrTiO₃). No shift of a surface species from a free molecule was checked against measurements, and such a one also has the error of the face's vacuum level. The lines are for this coverage, and include the field of the species in the other cells. In three PBEsol tests outside metals, a quarter of the coverage moved a line by 0.14 to 0.37 eV, or 14 to 27% of the species' change to the vacuum level. A line also depends on its structure: bonds 0.02 Å shorter moved one molecule's Hf 4f by 0.22 eV.", "substrate": {"about": "Its own lines are of a hole on one atom near the clean slab's middle, which is only 5 Å under its outermost atoms, moved by their initial-state shifts to the mean of that element's atoms there.", "binding_energy_eV": {"Si 2p3/2": {"r²SCAN": 108.09, "HSE06": 108.1, "PBEsol": 107.83}, "O 1s": {"r²SCAN": 537.34, "HSE06": 537.28, "PBEsol": 537.31}}, "standard_deviation_of_those_atoms'_levels_in_r²SCAN_eV": {"Si": 0.22, "O": 0.18}, "electronic_permittivity_in_the_slab's_middle_in_r²SCAN": 2.3, "change_of_the_vacuum_level_from_the_clean_face's_in_r²SCAN_eV": 1.06}, "lines": [{"line": "Zr 3d5/2", "atom": "Zr1", "which_is": "Zr in ZrCl4, bonded to 4 Cl, and to 2 O of the surface", "atoms_like_it_with_itself": 1, "bond_lengths_ang": {"Cl": [2.34, 2.35, 2.41, 2.41], "surface O": [2.39, 2.45]}, "height_over_the_clean_face's_outermost_heavy_atom_ang": 0.5, "binding_energy_eV": {"r²SCAN": 187.39, "HSE06": 187.41, "PBEsol": 186.94}, "shifts": [{"from": "free ZrCl4's Zr bonded to 4 Cl", "eV": {"r²SCAN": -1.96, "HSE06": -1.94, "PBEsol": -2.02}, "initial-state_part_in_r²SCAN_eV": -1.17, "final-state_part_in_r²SCAN_eV": -0.79}], "in_r²SCAN": {"bader_charge_without_and_with_the_hole_e": [2.42, 2.37], "species'_gain_of_bader_electrons_with_the_hole": 0.15, "correction_for_the_hole's_images_already_included_eV": 2.43}}, {"line": "Cl 2p3/2", "atom": "Cl2", "which_is": "Cl in ZrCl4, bonded to Zr", "atoms_like_it_with_itself": 2, "bond_lengths_ang": {"Zr": [2.41]}, "height_over_the_clean_face's_outermost_heavy_atom_ang": 0.1, "binding_energy_eV": {"r²SCAN": 203.19, "HSE06": 203.19, "PBEsol": 203.2}, "shifts": [{"from": "free ZrCl4's Cl bonded to Zr", "eV": {"r²SCAN": -2.81, "HSE06": -2.83, "PBEsol": -2.8}, "initial-state_part_in_r²SCAN_eV": -2.02, "final-state_part_in_r²SCAN_eV": -0.79}], "in_r²SCAN": {"bader_charge_without_and_with_the_hole_e": [-0.64, 0.06], "species'_gain_of_bader_electrons_with_the_hole": 0.09, "correction_for_the_hole's_images_already_included_eV": 2.38}}, {"line": "Cl 2p3/2", "atom": "Cl3", "which_is": "Cl in ZrCl4, bonded to Zr", "atoms_like_it_with_itself": 2, "bond_lengths_ang": {"Zr": [2.34]}, "height_over_the_clean_face's_outermost_heavy_atom_ang": 2.0, "binding_energy_eV": {"r²SCAN": 203.66, "HSE06": 203.66, "PBEsol": 203.66}, "shifts": [{"from": "free ZrCl4's Cl bonded to Zr", "eV": {"r²SCAN": -2.34, "HSE06": -2.36, "PBEsol": -2.35}, "initial-state_part_in_r²SCAN_eV": -1.63, "final-state_part_in_r²SCAN_eV": -0.71}], "in_r²SCAN": {"bader_charge_without_and_with_the_hole_e": [-0.59, 0.1], "species'_gain_of_bader_electrons_with_the_hole": 0.09, "range_of_the_like_atoms'_initial-state_shifts_from_this_one_eV": [0.0, 0.12], "correction_for_the_hole's_images_already_included_eV": 2.51}}, {"line": "O 1s", "atom": "O4", "which_is": "surface O bonded to 2 Si, and to Zr of the species", "atoms_like_it_with_itself": 2, "bond_lengths_ang": {"Si": [1.63, 1.66], "species Zr": [2.39]}, "height_over_the_clean_face's_outermost_heavy_atom_ang": -1.5, "binding_energy_eV": {"r²SCAN": 537.77, "HSE06": 537.76, "PBEsol": 537.72}, "shifts": [{"from": "the substrate's own line", "eV": {"r²SCAN": 0.43, "HSE06": 0.49, "PBEsol": 0.42}, "initial-state_part_in_r²SCAN_eV": 0.58, "final-state_part_in_r²SCAN_eV": -0.15}], "in_r²SCAN": {"bader_charge_without_and_with_the_hole_e": [-1.61, -0.93], "range_of_the_like_atoms'_initial-state_shifts_from_this_one_eV": [0.0, 0.31], "correction_for_the_hole's_images_already_included_eV": 2.24}}], "agreement_of_the_functionals": {"shifts_whose_sign_they_agree_on": 4, "shifts_whose_sign_they_disagree_on": 0, "their_mean_span": "0.05 eV, or 2% of the shifts' mean size"}, "clean_face's_top_atoms'_binding_energies_in_r²SCAN_eV": ["O bonded to 2 Si, 1.6 Å deep: 537.11"], "structure": {"about": "In Å, with z along the outward normal. The atoms with lines are numbered, and the rest of the species and the slab's nearest atoms follow.", "cell_ang": [[12.048, 0.0, 0.0], [-0.184, 12.041, 0.0], [0.0, 0.0, 23.0]], "atoms": ["Zr1 0.00 0.00 0.00", "Cl2 -0.89 2.20 -0.40", "Cl3 -1.71 -0.71 1.43", "O4 1.08 0.55 -2.06", "Cl 0.77 -2.22 -0.56", "Cl 1.84 0.66 1.29", "Si -0.10 0.27 -3.16", "Si 2.55 1.10 -2.57", "O -1.17 -0.43 -2.11", "O 2.50 2.63 -2.08", "O 2.41 1.10 -4.23", "O 0.46 -0.82 -4.19", "H -3.41 2.74 -1.07", "O -0.67 1.63 -3.78", "H 3.30 -2.98 -1.30", "C 3.83 -0.01 -1.91", "H 3.57 -1.04 -2.19", "H 3.85 0.05 -0.82", "H 2.85 -4.66 -1.50", "C 3.68 -4.00 -1.23", "O -1.51 -2.81 -3.19"]}, "run_times": ["the ground state of a slab in VASP, in PBEsol and then r²SCAN and then HSE06, with its answer to a field (118 atoms): 1,193 s on 16 vCPUs (AMD EPYC).", "a core hole of a slab in VASP, in PBEsol and then r²SCAN and then HSE06, 4 runs (118 atoms): 512 to 1,085 s each on 16 vCPUs (AMD EPYC)."]}